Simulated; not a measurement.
{"material": "amorphous SiO₂/largely crystalline HfO₂ with an oxide layer of 75% Sr and 25% Lu", "family": "dipole layers between amorphous silica and largely crystalline hafnia", "design": {"dopant": "Sr", "codopant": "Lu", "share": 25}, "added_cations_1e14_per_cm2": {"Lu": 1.81, "Sr": 5.44}, "method": "Learned potentials made this structure. NEP89 quenched the two films, and PET-MAD relaxed them, and then, with every mass set to 25 u, melted the middle of the stack at 5000 K, held it at 3200 K for 4.5 ps, cooled it to 1400 K in 9 ps and then to 100 K, and relaxed it. r²SCAN at 500 eV (PAW, Γ point, dipole correction) then relaxed it for up to 12 steps, towards 0.12 eV/Å. Atoms tagged 0 stayed where the potentials put them, and those tagged 2 moved as one body. The undoped stacks' and crystalline oxides' values were calculated beforehand in the DFT code, with the same PAW files. A threshold shift is the vacuum step of a blank, which is the same stack with a layer of HfO₂, less this stack's.", "check_against_measurements": "This method missed its check: for six elements, differences between mean shifts were 0.32 V off, where 0.25 was allowed and predicting no change gives 0.44. That supports a large change's direction, and not its size. The other quantities are unchecked. No measured shift was compared for Lu. Measured with Sr alone, in other stacks: the most negative of five caps of unknown dose (Kirsch et al., Applied Physics Letters, 2008), whose shifts were 0.25 to 0.6 V in size (Sivasubramani et al., VLSI Symposium 2007).", "limits": "There is no silicon channel, gate metal or fixed charge, and the layer was put at the interface by hand. The potentials have no explicit long-range electrostatics. PET-MAD's energies favour large dipoles more than r²SCAN's do, so it probably exaggerates differences between layers. The slab's free faces can set its gap. The melt's height is fixed by an assumed volume for each oxide, which the added thickness mostly repeats.", "note": "This is one small glass. Its step scatters from glass to glass by 0.6 to 1.2 V, depending on the layer, so only the mean of many is a prediction. A state's shares are as the DFT code divides it among the atoms, and another division would give other shares.", "zero_of_the_shifts": "The blank only adds HfO₂ to HfO₂, which should shift nothing, yet its vacuum step lies 0.26 ± 0.05 V from that of the stack with no layer, for an unknown cause. So the zero of these shifts is unsure by about that much, and those from the blank were mostly more negative than the measured ones.", "threshold_shift_of_all_cells_V": {"mean": -1.041, "standard_error": 0.085, "cells": 128, "mean_from_the_stack_with_no_layer": -0.776}, "r2SCAN": {"vacuum_step_hafnia_less_silica_eV": -0.352, "slab_gap_eV": 3.913, "highest_filled_state_shares": {"O": 0.93, "Si": 0.01, "Hf": 0.01, "Sr": 0.02, "Lu": 0.03}, "lowest_empty_state_shares": {"O": 0.65, "Si": 0.11, "Hf": 0.04, "Sr": 0.18, "Lu": 0.01}, "threshold_shift_V": -0.445, "largest_force_left_eV_per_angstrom": 0.441, "dopants": {"Lu": {"effective_coordination_number": 5.78, "oxygen_bond_angstrom": 2.236, "share_of_its_oxygens_on_Si": 0.45, "share_of_its_oxygens_on_Hf": 0.55}, "Sr": {"effective_coordination_number": 4.72, "oxygen_bond_angstrom": 2.479, "share_of_its_oxygens_on_Si": 0.48, "share_of_its_oxygens_on_Hf": 0.52}}, "Si_O_Si_bridges": 45, "oxygens_on_one_Si": 7, "O_O_bonds": 0}, "structure_from_the_learned_potentials": {"cell_angstrom": [10.5, 10.5, 29.0], "elements": "O Si O O Si O O O Si O O O Si Si O O Si O O Si Si Si O O O O O O O Si Si O O Si O Si Si O Si O O O O O O O Si O O Si O Si O Si O Si O O O Si O O O Si O O Si Si O O O O O O Hf O O Hf O Hf O Hf O O Hf O O O O O O Hf O O Hf Hf O O Hf O Hf O O O O O O Hf Hf Hf O Hf O Hf Hf O Hf O O O O Hf O O O Hf Hf O O Hf O O O Hf O O Hf O O O Hf O O O O O Sr O O Sr O Sr Sr Lu Lu O O O Sr Sr O", "tags": "11101001111001111000000001101101110011010000100011111010011010010000101122212222121121212211212111112211211111222112112211221221122212111222122111111111111111111", "positions_angstrom": [[0.583, 9.149, 12.319], [9.486, 9.614, 12.082], [5.874, 6.029, 9.211], [5.727, 4.44, 7.295], [4.758, 8.817, 11.325], [9.86, 3.636, 5.896], [4.069, 10.345, 7.634], [7.583, 7.695, 10.342], [3.216, 2.577, 13.411], [6.994, 3.905, 9.743], [7.567, 6.043, 12.532], [3.89, 1.062, 5.292], [5.192, 7.603, 6.08], [5.874, 1.271, 10.865], [0.454, 5.447, 10.098], [3.136, 5.914, 9.261], [1.542, 6.368, 9.345], [2.062, 2.992, 5.644], [9.553, 6.292, 6.054], [6.739, 4.906, 8.453], [4.602, 10.347, 6.089], [10.162, 10.208, 6.522], [0.714, 2.523, 7.832], [4.682, 3.587, 5.208], [3.867, 2.398, 7.55], [8.384, 8.536, 12.693], [2.494, 1.474, 12.312], [0.279, 1.008, 5.724], [8.874, 2.238, 8.909], [8.478, 8.644, 9.375], [3.622, 2.554, 5.931], [1.568, 7.726, 10.27], [3.42, 4.09, 12.87], [7.354, 7.493, 11.953], [6.201, 0.14, 6.256], [4.479, 6.776, 8.923], [1.848, 8.17, 11.842], [0.594, 1.238, 10.237], [4.22, 1.172, 8.576], [3.124, 1.312, 9.768], [7.399, 4.626, 5.32], [4.439, 8.884, 5.382], [8.222, 4.952, 7.767], [5.248, 6.187, 5.285], [5.658, 1.32, 9.249], [1.017, 6.368, 7.761], [5.783, 4.693, 5.703], [9.318, 7.638, 8.389], [0.169, 4.827, 12.766], [0.25, 4.334, 11.265], [5.742, 7.866, 12.246], [2.003, 1.864, 10.801], [9.298, 0.426, 12.968], [8.778, 4.847, 6.22], [7.477, 1.662, 11.062], [7.301, 9.563, 6.759], [8.658, 9.953, 5.98], [1.846, 2.792, 14.355], [5.585, 10.222, 11.303], [10.303, 7.266, 7.145], [5.175, 2.323, 11.795], [10.142, 0.188, 8.076], [4.367, 7.405, 7.45], [8.168, 2.861, 10.201], [7.586, 9.566, 8.362], [0.325, 8.695, 6.491], [10.347, 1.604, 8.843], [0.586, 2.57, 6.216], [9.311, 3.575, 11.06], [6.732, 8.081, 6.357], [9.268, 9.578, 10.452], [4.565, 8.078, 9.902], [8.773, 9.368, 21.778], [5.273, 6.645, 21.977], [1.774, 8.119, 23.363], [5.279, 10.414, 18.125], [3.515, 1.723, 23.787], [0.02, 0.282, 22.257], [5.266, 4.115, 21.781], [0.02, 5.531, 22.264], [1.061, 2.722, 18.46], [5.275, 8.118, 23.368], [2.096, 5.047, 18.01], [6.945, 2.761, 19.907], [7.021, 0.281, 22.264], [1.839, 0.05, 18.17], [7.019, 1.72, 23.792], [6.939, 5.301, 20.106], [0.023, 9.414, 23.73], [1.771, 6.644, 21.975], [3.568, 5.291, 20.12], [8.612, 3.987, 19.658], [1.77, 1.395, 21.971], [0.253, 1.677, 16.208], [8.767, 2.867, 23.368], [1.786, 9.058, 19.555], [3.584, 10.439, 20.126], [2.07, 7.782, 17.936], [7.09, 1.3, 18.297], [3.225, 4.603, 15.663], [1.768, 2.866, 23.364], [7.026, 9.414, 23.74], [8.485, 5.097, 18.033], [6.983, 1.087, 16.292], [3.523, 6.975, 23.787], [7.69, 7.094, 16.453], [8.922, 2.308, 18.535], [5.284, 3.863, 19.632], [10.469, 1.059, 18.041], [6.91, 6.396, 18.123], [0.02, 1.72, 23.788], [3.521, 5.531, 22.262], [8.772, 6.645, 21.976], [3.648, 1.208, 18.417], [1.855, 4.025, 19.704], [8.77, 1.398, 21.975], [3.551, 6.559, 18.422], [7.221, 7.993, 19.39], [3.525, 9.417, 23.739], [0.024, 6.972, 23.791], [6.565, 3.888, 14.571], [8.849, 9.22, 19.712], [5.278, 9.365, 21.782], [5.271, 1.394, 21.978], [5.182, 7.735, 17.91], [8.774, 8.118, 23.365], [7.02, 5.53, 22.265], [5.387, 2.5, 18.016], [2.062, 7.033, 12.923], [3.52, 0.281, 22.261], [7.011, 4.163, 23.742], [1.777, 9.366, 21.777], [3.512, 2.724, 19.767], [5.267, 2.869, 23.367], [8.753, 10.236, 17.967], [10.49, 0.101, 20.093], [5.302, 9.079, 19.647], [8.762, 4.117, 21.784], [7.025, 6.971, 23.792], [1.768, 4.116, 21.781], [1.611, 3.426, 16.386], [0.013, 4.163, 23.738], [3.516, 4.166, 23.739], [5.246, 5.139, 17.978], [10.499, 4.908, 20.078], [3.148, 2.123, 16.76], [0.863, 0.619, 14.153], [4.395, 1.944, 14.313], [3.249, 9.065, 11.878], [8.571, 5.287, 14.631], [1.569, 3.415, 10.904], [0.047, 6.409, 17.647], [6.982, 1.643, 13.883], [4.92, 3.355, 15.942], [1.905, 5.212, 13.945], [10.443, 8.059, 19.505], [0.423, 4.942, 15.66], [3.582, 7.933, 19.942], [6.56, 9.193, 16.272], [5.621, 4.639, 12.248], [7.021, 10.497, 20.083]]}, "structure_after_r2SCAN": {"cell_angstrom": [10.5, 10.5, 29.0], "elements": "O Si O O Si O O O Si O O O Si Si O O Si O O Si Si Si O O O O O O O Si Si O O Si O Si Si O Si O O O O O O O Si O O Si O Si O Si O Si O O O Si O O O Si O O Si Si O O O O O O Hf O O Hf O Hf O Hf O O Hf O O O O O O Hf O O Hf Hf O O Hf O Hf O O O O O O Hf Hf Hf O Hf O Hf Hf O Hf O O O O Hf O O O Hf Hf O O Hf O O O Hf O O Hf O O O Hf O O O O O Sr O O Sr O Sr Sr Lu Lu O O O Sr Sr O", "tags": "11101001111001111000000001101101110011010000100011111010011010010000101122212222121121212211212111112211211111222112112211221221122212111222122111111111111111111", "positions_angstrom": [[0.615, 8.902, 12.295], [9.628, 9.609, 12.021], [5.91, 6.072, 9.17], [5.727, 4.44, 7.295], [4.767, 8.828, 11.345], [9.86, 3.636, 5.896], [4.069, 10.345, 7.634], [7.608, 7.734, 10.382], [3.681, 2.489, 13.023], [7.012, 3.934, 9.757], [7.683, 6.195, 12.644], [3.89, 1.062, 5.292], [5.192, 7.603, 6.08], [5.785, 1.302, 10.843], [0.478, 5.48, 10.104], [3.16, 5.868, 9.213], [1.582, 6.351, 9.316], [2.062, 2.992, 5.644], [9.553, 6.292, 6.054], [6.739, 4.906, 8.453], [4.602, 10.347, 6.089], [10.162, 10.208, 6.522], [0.714, 2.523, 7.832], [4.682, 3.587, 5.208], [3.867, 2.398, 7.55], [8.344, 8.769, 12.699], [2.587, 1.455, 12.147], [0.279, 1.008, 5.724], [8.848, 2.18, 8.984], [8.494, 8.647, 9.371], [3.622, 2.554, 5.931], [1.669, 7.73, 10.193], [3.743, 4.122, 12.79], [7.397, 7.606, 12.001], [6.201, 0.14, 6.256], [4.479, 6.776, 8.923], [1.935, 8.038, 11.791], [0.572, 1.238, 10.235], [4.22, 1.172, 8.576], [3.051, 1.19, 9.658], [7.399, 4.626, 5.32], [4.439, 8.884, 5.382], [8.222, 4.952, 7.767], [5.248, 6.187, 5.285], [5.676, 1.335, 9.22], [1.017, 6.368, 7.761], [5.783, 4.693, 5.703], [9.318, 7.638, 8.389], [0.403, 4.718, 12.752], [0.35, 4.32, 11.234], [5.786, 7.953, 12.293], [2.011, 1.851, 10.7], [9.709, 0.493, 12.8], [8.778, 4.847, 6.22], [7.332, 1.839, 11.186], [7.301, 9.563, 6.759], [8.658, 9.953, 5.98], [2.363, 2.678, 14.204], [5.563, 10.254, 11.271], [10.303, 7.266, 7.145], [4.817, 2.342, 11.526], [10.142, 0.188, 8.076], [4.367, 7.405, 7.45], [8.177, 2.897, 10.244], [7.586, 9.566, 8.362], [0.325, 8.695, 6.491], [10.347, 1.604, 8.843], [0.586, 2.57, 6.216], [9.346, 3.616, 11.069], [6.732, 8.081, 6.357], [9.355, 9.558, 10.407], [4.568, 8.048, 9.945], [9.113, 8.688, 21.367], [5.613, 5.965, 21.567], [2.114, 7.439, 22.952], [5.58, 9.739, 17.695], [3.855, 1.044, 23.376], [0.36, -0.397, 21.846], [5.606, 3.436, 21.37], [0.36, 4.852, 21.853], [1.39, 1.978, 18.223], [5.615, 7.439, 22.957], [2.254, 4.367, 17.679], [7.29, 2.093, 19.531], [7.361, -0.399, 21.854], [2.207, -0.605, 17.671], [7.359, 1.041, 23.381], [7.299, 4.637, 19.708], [0.363, 8.734, 23.32], [2.111, 5.965, 21.564], [3.917, 4.625, 19.632], [8.962, 3.307, 19.254], [2.11, 0.715, 21.56], [0.561, 1.226, 15.892], [9.107, 2.188, 22.957], [2.202, 8.377, 19.092], [3.904, 9.786, 19.688], [2.375, 7.124, 17.434], [7.427, 0.628, 17.961], [3.739, 4.799, 15.709], [2.108, 2.187, 22.954], [7.366, 8.735, 23.33], [8.787, 4.382, 17.618], [7.411, 0.378, 15.967], [3.863, 6.295, 23.376], [8.227, 6.588, 16.269], [9.258, 1.624, 18.15], [5.63, 3.193, 19.252], [10.798, 0.364, 17.706], [7.265, 5.764, 17.802], [0.36, 1.04, 23.377], [3.861, 4.852, 21.851], [9.112, 5.966, 21.566], [3.98, 0.588, 17.986], [2.213, 3.342, 19.354], [9.11, 0.718, 21.564], [3.837, 5.793, 17.712], [7.543, 7.326, 19.09], [3.865, 8.737, 23.328], [0.364, 6.293, 23.381], [6.936, 3.611, 14.447], [9.194, 8.552, 19.322], [5.618, 8.686, 21.371], [5.611, 0.714, 21.567], [5.574, 7.027, 17.441], [9.114, 7.439, 22.954], [7.36, 4.85, 21.855], [5.742, 1.833, 17.614], [2.234, 6.857, 12.789], [3.86, -0.399, 21.85], [7.351, 3.483, 23.331], [2.117, 8.686, 21.367], [3.881, 2.041, 19.387], [5.607, 2.189, 22.956], [9.15, 9.541, 17.571], [10.812, -0.515, 19.675], [5.604, 8.376, 19.206], [9.102, 3.438, 21.373], [7.365, 6.291, 23.382], [2.108, 3.436, 21.37], [1.765, 2.877, 16.149], [0.353, 3.483, 23.327], [3.856, 3.486, 23.328], [5.673, 4.432, 17.59], [10.822, 4.25, 19.694], [3.474, 1.813, 16.463], [1.424, 0.308, 13.924], [4.814, 1.814, 13.979], [3.26, 9.058, 11.921], [8.947, 4.996, 14.491], [1.632, 3.414, 10.735], [0.289, 5.826, 17.436], [7.559, 1.344, 13.902], [5.189, 3.134, 15.739], [2.241, 5.056, 13.957], [10.834, 7.442, 19.202], [0.726, 4.485, 15.46], [3.92, 7.259, 19.392], [6.931, 8.535, 15.825], [6.003, 4.477, 12.323], [7.372, 9.836, 19.668]]}, "run_times": ["melt and quench of 2 cells with the learned potential PET-MAD, 64 runs (161 atoms): 2,335 to 5,266 s each on 4 vCPUs (AMD EPYC, Intel Xeon).", "r²SCAN relaxation, 128 runs (161 atoms): 110 to 1,275 s each on 16 vCPUs (AMD EPYC, Intel Xeon).", "HSE06 single point, 4 runs (161 atoms): 382 to 676 s each on 16 vCPUs (AMD EPYC)."]}